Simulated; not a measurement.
{"formula": "Ac(OH)3", "space_group": "P6_3/m", "property": "spin–orbit splittings at the band edges", "method": {"name": "r²SCAN with spin–orbit coupling", "program": "dft", "known_error": "In our tests on 11 semiconductors with no atom heavier than tellurium, r²SCAN's split-off energies were typically 5% under the measured ones (in Carrier and Wei, arXiv:cond-mat/0403409), while its gaps are usually too narrow, and its spin splittings have had only one test against measurement (Sakano et al., arXiv:1205.3005)."}, "notes": ["The bands, and so the gap, were made self-consistent with spin–orbit coupling, with no atom moved.", "The crystal has an inversion, which with time reversal keeps every level twofold, so no band's spins are split.", "The remaining notes are on the crystal's structure and ground state.", "The gap in r²SCAN is typically 20 to 30% too narrow, by our tests."], "caution": "Some of these results are doubtful; see the notes after them.", "values": {"r²SCAN_gap_without_the_coupling_eV": 3.98, "r²SCAN_gap_with_the_coupling_eV": 3.95, "valence_top_at": "Γ", "conduction_bottom_at": "Γ", "valence_spin_splitting_meV": 0, "valence_spin_splitting_coefficient_α_eV_Å": 0, "conduction_spin_splitting_meV": 0, "conduction_spin_splitting_coefficient_α_eV_Å": 0}, "structure": {"cell": {"a": 6.736, "c": 4.01}, "sites": [["Ac", "2c", "1/3", "2/3", 0.25], ["O", "6h", 0.3906, 0.0819, 0.25], ["H", "6h", 0.2755, 0.1267, 0.25]], "relaxed_in": "r²SCAN", "starting_structure": "a guess, made by putting other elements into another crystal's structure, and relaxing or resizing it with learned potentials"}, "ground_state": {"method": "r²SCAN", "program": "dft", "energy_above_hull_meV_per_atom": 0, "magnetic_order": "none"}, "notes_on_the_results": {"notes": ["Without the coupling, the valence edge at Γ has three levels within 574 meV. With it, the second pair of levels there lies 485 meV lower than the first, and the third 757 meV lower. The closest fit to one threefold level has a split-off energy of 347 meV. That doesn't count as a value, since levels so far apart may be unrelated, and fit by chance.", "Without the coupling, the conduction edge isn't a threefold level that lies clear of the other bands, so it gets no split-off energy."]}, "run_times": {"this_property": ["r²SCAN+SOC single point with band energies (14 atoms, 96 k-points, with a search for the band edges over many further k-points): 28 s on 16 vCPUs (AMD EPYC)."]}}